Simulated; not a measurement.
{"formula": "K5AsS4Cl2", "space_group": "Amm2", "property": "spin–orbit splittings at the band edges", "method": {"name": "r²SCAN with spin–orbit coupling", "program": "dft", "known_error": "In our tests on 11 semiconductors with no atom heavier than tellurium, r²SCAN's split-off energies were typically 5% under the measured ones (in Carrier and Wei, arXiv:cond-mat/0403409), while its gaps are usually too narrow, and its spin splittings have had only one test against measurement (Sakano et al., arXiv:1205.3005)."}, "notes": ["The bands, and so the gap, were made self-consistent with spin–orbit coupling, with no atom moved.", "Coordinates of k are in the reciprocal axes of the conventional cell.", "The remaining notes are on the crystal's structure and ground state.", "The gap in r²SCAN+rVV10 is typically 20 to 30% too narrow, by our tests."], "structure": {"cell": {"a": 9.391, "b": 10.466, "c": 7.457}, "sites": [["K", "2a", 0, 0, 0], ["K", "8f", 0.2585, 0.1947, 0.4895], ["As", "2b", 0.5, 0, 0.965], ["S", "4c", 0.3109, 0, 0.1346], ["S", "4e", 0.5, 0.1658, 0.791], ["Cl", "4d", 0, 0.2318, 0.742]], "relaxed_in": "r²SCAN+rVV10", "starting_structure": "a calculated one from the Alexandria database"}, "values": {"r²SCAN_gap_without_the_coupling_eV": 2.49, "r²SCAN_gap_with_the_coupling_eV": 2.49, "valence_top_at": "zone-boundary point k = (0.5, 1, 0)", "conduction_bottom_at": "zone-boundary point k = (0, 1, 0)", "valence_spin_splitting_meV": 0, "valence_spin_splitting_coefficient_α_eV_Å": "under 0.05", "conduction_spin_splitting_meV": 0, "conduction_spin_splitting_coefficient_α_eV_Å": "under 0.05"}, "ground_state": {"method": "r²SCAN+rVV10", "program": "dft", "energy_above_hull_meV_per_atom": 60, "magnetic_order": "none"}, "notes_on_the_results": {"notes": ["Without the coupling, neither edge is a threefold level that lies clear of the other bands, so no split-off energy is given.", "Spins at the valence edge: the band's two branches lie within 1 meV of each other. Near the zone-boundary point k = (0.5, 1, 0) they have no splitting that is linear in k, or one with a coefficient under 0.05 eV Å. The fit gives about 0.015, which is too small to be resolved here.", "Spins at the conduction edge: the band's two branches lie within 1 meV of each other. Near the zone-boundary point k = (0, 1, 0) they have no splitting that is linear in k, or one with a coefficient under 0.05 eV Å. The fit gives about 0.007, which is too small to be resolved here."]}, "run_times": {"this_property": ["r²SCAN single point, 2 runs (12 atoms): 8 s (32 k-points) and 14 s (100 k-points) on 4 vCPUs (Intel Xeon).", "r²SCAN single point with band energies (12 atoms, 32 k-points, bands at 55 k-points): 15 s on 16 vCPUs (Intel Xeon).", "r²SCAN single point with band energies (12 atoms, 32 k-points, bands at 15 k-points): 25 s on 4 vCPUs (Intel Xeon).", "r²SCAN+SOC single point with band energies (12 atoms, 32 k-points, with a search for the band edges over many further k-points): 24 s on 16 vCPUs (AMD EPYC).", "Together these used 14 vCPU-minutes."]}}